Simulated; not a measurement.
{"material": "amorphous Al₀.₈La₀.₂O₁.₅ on 4H-SiC", "family": "amorphous insulators on GaN and silicon carbide", "design": {"channel": "4H-SiC", "host": "Al", "guest": "La", "share": 0.2, "nitrogen": 0}, "what": "one periodic stack of amorphous Al₀.₈La₀.₂O₁.₅ and 4H-SiC(0001), with two interfaces", "formula": "Al35La9C120H24O78Si120", "method": "Quenched from the melt with the learned potential PET-MAD, and partly relaxed in r²SCAN with the channel's inner planes held. The barriers use this stack's line-up, HSE06 edges for the channel, and dielectric-dependent PBE0 edges for the vibrating glass. The channel is two mirrored halves, whose backs are capped with hydrogen and face each other across a gap.", "check_against_measurements": {"summary": "Barriers for holes were compared with 18 photoemission values from three groups, mostly of simple oxides on GaN. A change of insulator within one group's values was 0.63 eV off, against 1.03 eV for predicting no change, but among the metal oxides alone it was hardly better than predicting no change. Barriers for electrons failed the same check (1.6 eV off, no better than no change), and oxynitrides, the interface's own dipole and the other properties are unchecked.", "properties": {"barrier for holes": {"bar": "missed, with an error in a change of 0.63 eV, where 0.5 was allowed and predicting no change gives 1.03", "least_change_taken_as_resolved": "0.65 eV"}}, "failed": {"barrier for electrons": "an error in a change of 1.63 eV, against a bar of 0.50 and 1.60 for predicting no change"}}, "known_limit": "Against 12 measured cases on GaN and SiC, ten of this method's conduction edges were within about 0.8 eV, as often high as low. MgO's was about 3 eV too low, and that of an oxide of Al and Ti 1.5 eV too high. So a change in the barrier for electrons between insulators was no better than predicting none.", "caveats": ["By our own rule, a cell is partly crystallised if its cations' strongest Bragg peak is over half a perfect crystal's. Glassy ones have 0.15 to 0.4 of it, and some lie between.", "The hybrid's gaps of these glasses can miss those of real films by about 2 eV either way. Silica's is 9.9 eV against a measured 8.9 (Afanas'ev and Stesmans, 2000), and MgO's barriers on GaN are 2.3 eV for holes and 0.1 for electrons, against a measured 1.2 and 2.8 (Supardan and colleagues, 2019)."], "against_photoemission": "This very pair wasn't compared. In the check's Al₂O₃ on 4H-SiC, the insulator's conduction edge over the channel's valence edge is 0.82 eV below one group's measured value, and the barrier for holes is 0.71 eV above one group's measured value. This design may miss by another amount.", "quench_ps": 13.8, "partly_crystallised": false, "strongest_bragg_peak_of_the_cations": 0.191, "barriers_ev": {"electrons": 1.191, "holes": 2.396}, "r2scan_gap_at_one_k_point_ev": 2.784, "largest_force_left_ev_angstrom": 0.055, "structure_from_learned_potential": {"lattice_angstrom": [[9.228, 5.328, 0.0], [-9.228, 5.328, 0.0], [0.0, 0.0, 45.53]], "sites_fractional": [["Si", 0.9977, 0.5035, 0.6021], ["Si", 0.1685, 0.8371, 0.5998], ["Si", 0.9992, 0.0019, 0.6001], ["Si", 0.1702, 0.334, 0.6032], ["Si", 0.3326, 0.6693, 0.6031], ["Si", 0.3314, 0.1664, 0.6013], ["Si", 0.4997, 0.5016, 0.6017], ["Si", 0.6665, 0.8336, 0.6018], ["Si", 0.4958, 0.9964, 0.6041], ["Si", 0.6665, 0.3401, 0.6018], ["Si", 0.8311, 0.6666, 0.601], ["Si", 0.8336, 0.1657, 0.6032], ["C", 0.166, 0.6683, 0.5881], ["C", 0.3352, 0.0024, 0.5878], ["C", 0.1662, 0.1676, 0.5876], ["C", 0.3327, 0.5022, 0.589], ["C", 0.4996, 0.8343, 0.5887], ["C", 0.4976, 0.3333, 0.5879], ["C", 0.666, 0.6673, 0.5879], ["C", 0.8332, 0.0017, 0.5876], ["C", 0.6653, 0.1674, 0.5908], ["C", 0.8328, 0.5019, 0.5871], ["C", 0.9992, 0.8343, 0.5881], ["C", 0.0009, 0.3348, 0.5902], ["Si", 0.1666, 0.6667, 0.5466], ["Si", 0.3343, 0.0006, 0.5464], ["Si", 0.1666, 0.1672, 0.5463], ["Si", 0.3331, 0.5006, 0.547], ["Si", 0.4997, 0.8335, 0.547], ["Si", 0.4995, 0.3332, 0.5465], ["Si", 0.6662, 0.6665, 0.5465], ["Si", 0.8332, 0.0006, 0.5463], ["Si", 0.6661, 0.1663, 0.5475], ["Si", 0.8332, 0.5002, 0.5462], ["Si", 0.9996, 0.8332, 0.5462], ["Si", 0.0002, 0.3335, 0.5474], ["C", 0.1667, 0.5, 0.5329], ["C", 0.3333, 0.8333, 0.5329], ["C", 0.1667, 1.0, 0.5329], ["C", 0.3333, 0.3333, 0.5329], ["C", 0.5, 0.6667, 0.5329], ["C", 0.5, 0.1667, 0.5329], ["C", 0.6667, 0.5, 0.5329], ["C", 0.8333, 0.8333, 0.5329], ["C", 0.6667, 1.0, 0.5329], ["C", 0.8333, 0.3333, 0.5329], ["C", 0.0, 0.6667, 0.5329], ["C", 0.0, 0.1667, 0.5329], ["Si", 0.1667, 0.5, 0.4913], ["Si", 0.3333, 0.8333, 0.4913], ["Si", 0.1667, 1.0, 0.4913], ["Si", 0.3333, 0.3333, 0.4913], ["Si", 0.5, 0.6667, 0.4913], ["Si", 0.5, 0.1667, 0.4913], ["Si", 0.6667, 0.5, 0.4913], ["Si", 0.8333, 0.8333, 0.4913], ["Si", 0.6667, 1.0, 0.4913], ["Si", 0.8333, 0.3333, 0.4913], ["Si", 0.0, 0.6667, 0.4913], ["Si", 0.0, 0.1667, 0.4913], ["C", 0.1667, 0.6667, 0.4774], ["C", 0.3333, 0.0, 0.4774], ["C", 0.1667, 0.1667, 0.4774], ["C", 0.3333, 0.5, 0.4774], ["C", 0.5, 0.8333, 0.4774], ["C", 0.5, 0.3333, 0.4774], ["C", 0.6667, 0.6667, 0.4774], ["C", 0.8333, 0.0, 0.4774], ["C", 0.6667, 0.1667, 0.4774], ["C", 0.8333, 0.5, 0.4774], ["C", 0.0, 0.8333, 0.4774], ["C", 0.0, 0.3333, 0.4774], ["Si", 0.1667, 0.6667, 0.436], ["Si", 0.3333, 0.0, 0.436], ["Si", 0.1667, 0.1667, 0.436], ["Si", 0.3333, 0.5, 0.436], ["Si", 0.5, 0.8333, 0.436], ["Si", 0.5, 0.3333, 0.436], ["Si", 0.6667, 0.6667, 0.436], ["Si", 0.8333, 0.0, 0.436], ["Si", 0.6667, 0.1667, 0.436], ["Si", 0.8333, 0.5, 0.436], ["Si", 0.0, 0.8333, 0.436], ["Si", 0.0, 0.3333, 0.436], ["C", 1.0, 0.5, 0.4223], ["C", 0.1667, 0.8333, 0.4223], ["C", 0.0, 0.0, 0.4223], ["C", 0.1667, 0.3333, 0.4223], ["C", 0.3333, 0.6667, 0.4223], ["C", 0.3333, 0.1667, 0.4223], ["C", 0.5, 0.5, 0.4223], ["C", 0.6667, 0.8333, 0.4223], ["C", 0.5, 1.0, 0.4223], ["C", 0.6667, 0.3333, 0.4223], ["C", 0.8333, 0.6667, 0.4223], ["C", 0.8333, 0.1667, 0.4223], ["Si", 1.0, 0.5, 0.3807], ["Si", 0.1667, 0.8333, 0.3807], ["Si", 0.0, 0.0, 0.3807], ["Si", 0.1667, 0.3333, 0.3807], ["Si", 0.3333, 0.6667, 0.3807], ["Si", 0.3333, 0.1667, 0.3807], ["Si", 0.5, 0.5, 0.3807], ["Si", 0.6667, 0.8333, 0.3807], ["Si", 0.5, 1.0, 0.3807], ["Si", 0.6667, 0.3333, 0.3807], ["Si", 0.8333, 0.6667, 0.3807], ["Si", 0.8333, 0.1667, 0.3807], ["C", 0.1667, 0.6667, 0.3668], ["C", 0.3333, 0.0, 0.3668], ["C", 0.1667, 0.1667, 0.3668], ["C", 0.3333, 0.5, 0.3668], ["C", 0.5, 0.8333, 0.3668], ["C", 0.5, 0.3333, 0.3668], ["C", 0.6667, 0.6667, 0.3668], ["C", 0.8333, 0.0, 0.3668], ["C", 0.6667, 0.1667, 0.3668], ["C", 0.8333, 0.5, 0.3668], ["C", 0.0, 0.8333, 0.3668], ["C", 0.0, 0.3333, 0.3668], ["H", 0.1667, 0.6667, 0.3433], ["H", 0.3333, 0.0, 0.3433], ["H", 0.1667, 0.1667, 0.3433], ["H", 0.3333, 0.5, 0.3433], ["H", 0.5, 0.8333, 0.3433], ["H", 0.5, 0.3333, 0.3433], ["H", 0.6667, 0.6667, 0.3433], ["H", 0.8333, 0.0, 0.3433], ["H", 0.6667, 0.1667, 0.3433], ["H", 0.8333, 0.5, 0.3433], ["H", 0.0, 0.8333, 0.3433], ["H", 0.0, 0.3333, 0.3433], ["Si", 0.0011, 0.5033, 0.9989], ["Si", 0.1662, 0.8357, 0.9986], ["Si", 0.9975, 0.0012, 0.0016], ["Si", 0.1686, 0.3345, 0.0009], ["Si", 0.3345, 0.6711, 0.0002], ["Si", 0.3334, 0.1683, 0.0005], ["Si", 0.4994, 0.5068, 0.0002], ["Si", 0.6668, 0.8344, 0.0009], ["Si", 0.5021, 0.9997, 0.9989], ["Si", 0.6615, 0.3363, 0.9976], ["Si", 0.8273, 0.6652, 0.9989], ["Si", 0.8362, 0.1697, 0.001], ["C", 0.1667, 0.6705, 0.013], ["C", 0.3348, 0.0013, 0.0128], ["C", 0.1675, 0.1674, 0.0144], ["C", 0.333, 0.5029, 0.0142], ["C", 0.5, 0.8355, 0.0143], ["C", 0.4983, 0.3369, 0.013], ["C", 0.6651, 0.668, 0.0144], ["C", 0.833, 0.002, 0.015], ["C", 0.666, 0.1708, 0.0123], ["C", 0.8308, 0.4988, 0.0123], ["C", 0.9979, 0.8322, 0.0129], ["C", 0.0021, 0.3366, 0.0135], ["Si", 0.1666, 0.6677, 0.0549], ["Si", 0.3336, 0.9998, 0.0549], ["Si", 0.167, 0.1669, 0.0557], ["Si", 0.3336, 0.5008, 0.0555], ["Si", 0.4998, 0.8338, 0.0554], ["Si", 0.5, 0.3341, 0.0551], ["Si", 0.6663, 0.6668, 0.0555], ["Si", 0.8332, 0.0001, 0.0558], ["Si", 0.6664, 0.1678, 0.0547], ["Si", 0.8325, 0.4992, 0.0545], ["Si", 0.9995, 0.8325, 0.0549], ["Si", 0.0003, 0.3341, 0.0552], ["C", 0.1667, 0.5, 0.069], ["C", 0.3333, 0.8333, 0.069], ["C", 0.1667, 1.0, 0.069], ["C", 0.3333, 0.3333, 0.069], ["C", 0.5, 0.6667, 0.069], ["C", 0.5, 0.1667, 0.069], ["C", 0.6667, 0.5, 0.069], ["C", 0.8333, 0.8333, 0.069], ["C", 0.6667, 1.0, 0.069], ["C", 0.8333, 0.3333, 0.069], ["C", 0.0, 0.6667, 0.069], ["C", 0.0, 0.1667, 0.069], ["Si", 0.1667, 0.5, 0.1106], ["Si", 0.3333, 0.8333, 0.1106], ["Si", 0.1667, 1.0, 0.1106], ["Si", 0.3333, 0.3333, 0.1106], ["Si", 0.5, 0.6667, 0.1106], ["Si", 0.5, 0.1667, 0.1106], ["Si", 0.6667, 0.5, 0.1106], ["Si", 0.8333, 0.8333, 0.1106], ["Si", 0.6667, 1.0, 0.1106], ["Si", 0.8333, 0.3333, 0.1106], ["Si", 0.0, 0.6667, 0.1106], ["Si", 0.0, 0.1667, 0.1106], ["C", 0.1667, 0.6667, 0.1245], ["C", 0.3333, 0.0, 0.1245], ["C", 0.1667, 0.1667, 0.1245], ["C", 0.3333, 0.5, 0.1245], ["C", 0.5, 0.8333, 0.1245], ["C", 0.5, 0.3333, 0.1245], ["C", 0.6667, 0.6667, 0.1245], ["C", 0.8333, 0.0, 0.1245], ["C", 0.6667, 0.1667, 0.1245], ["C", 0.8333, 0.5, 0.1245], ["C", 0.0, 0.8333, 0.1245], ["C", 0.0, 0.3333, 0.1245], ["Si", 0.1667, 0.6667, 0.1659], ["Si", 0.3333, 0.0, 0.1659], ["Si", 0.1667, 0.1667, 0.1659], ["Si", 0.3333, 0.5, 0.1659], ["Si", 0.5, 0.8333, 0.1659], ["Si", 0.5, 0.3333, 0.1659], ["Si", 0.6667, 0.6667, 0.1659], ["Si", 0.8333, 0.0, 0.1659], ["Si", 0.6667, 0.1667, 0.1659], ["Si", 0.8333, 0.5, 0.1659], ["Si", 0.0, 0.8333, 0.1659], ["Si", 0.0, 0.3333, 0.1659], ["C", 1.0, 0.5, 0.1796], ["C", 0.1667, 0.8333, 0.1796], ["C", 0.0, 0.0, 0.1796], ["C", 0.1667, 0.3333, 0.1796], ["C", 0.3333, 0.6667, 0.1796], ["C", 0.3333, 0.1667, 0.1796], ["C", 0.5, 0.5, 0.1796], ["C", 0.6667, 0.8333, 0.1796], ["C", 0.5, 1.0, 0.1796], ["C", 0.6667, 0.3333, 0.1796], ["C", 0.8333, 0.6667, 0.1796], ["C", 0.8333, 0.1667, 0.1796], ["Si", 1.0, 0.5, 0.2212], ["Si", 0.1667, 0.8333, 0.2212], ["Si", 0.0, 0.0, 0.2212], ["Si", 0.1667, 0.3333, 0.2212], ["Si", 0.3333, 0.6667, 0.2212], ["Si", 0.3333, 0.1667, 0.2212], ["Si", 0.5, 0.5, 0.2212], ["Si", 0.6667, 0.8333, 0.2212], ["Si", 0.5, 1.0, 0.2212], ["Si", 0.6667, 0.3333, 0.2212], ["Si", 0.8333, 0.6667, 0.2212], ["Si", 0.8333, 0.1667, 0.2212], ["C", 0.1667, 0.6667, 0.2351], ["C", 0.3333, 0.0, 0.2351], ["C", 0.1667, 0.1667, 0.2351], ["C", 0.3333, 0.5, 0.2351], ["C", 0.5, 0.8333, 0.2351], ["C", 0.5, 0.3333, 0.2351], ["C", 0.6667, 0.6667, 0.2351], ["C", 0.8333, 0.0, 0.2351], ["C", 0.6667, 0.1667, 0.2351], ["C", 0.8333, 0.5, 0.2351], ["C", 0.0, 0.8333, 0.2351], ["C", 0.0, 0.3333, 0.2351], ["H", 0.1667, 0.6667, 0.2586], ["H", 0.3333, 0.0, 0.2586], ["H", 0.1667, 0.1667, 0.2586], ["H", 0.3333, 0.5, 0.2586], ["H", 0.5, 0.8333, 0.2586], ["H", 0.5, 0.3333, 0.2586], ["H", 0.6667, 0.6667, 0.2586], ["H", 0.8333, 0.0, 0.2586], ["H", 0.6667, 0.1667, 0.2586], ["H", 0.8333, 0.5, 0.2586], ["H", 0.0, 0.8333, 0.2586], ["H", 0.0, 0.3333, 0.2586], ["O", 0.8347, 0.1482, 0.6397], ["La", 0.7275, 0.4915, 0.8026], ["O", 0.6062, 0.9854, 0.7165], ["Al", 0.4545, 0.0067, 0.723], ["O", 0.1005, 0.0674, 0.8442], ["O", 0.858, 0.0743, 0.8108], ["La", 0.6476, 0.2032, 0.6743], ["Al", 0.6817, 0.0006, 0.9505], ["O", 0.8523, 0.2547, 0.6984], ["Al", 0.482, 0.4965, 0.7047], ["La", 0.4646, 0.6567, 0.8155], ["O", 0.9262, 0.34, 0.912], ["Al", 0.0526, 0.5043, 0.928], ["Al", 0.0103, 0.8154, 0.7589], ["O", 0.0087, 0.5103, 0.9636], ["O", 0.4857, 0.4428, 0.7403], ["O", 0.2034, 0.6301, 0.8255], ["Al", 0.8308, 0.2721, 0.8791], ["La", 0.0851, 0.5276, 0.7785], ["Al", 0.7651, 0.7427, 0.8519], ["O", 0.3113, 0.1573, 0.6377], ["O", 0.6044, 0.8615, 0.7896], ["O", 0.6007, 0.585, 0.8595], ["Al", 0.155, 0.0019, 0.9486], ["O", 0.4641, 0.1073, 0.9116], ["Al", 0.8962, 0.5829, 0.8851], ["O", 0.52, 0.9972, 0.9627], ["O", 0.2736, 0.023, 0.7995], ["O", 0.6848, 0.8442, 0.6371], ["La", 0.0131, 0.1689, 0.9245], ["O", 0.3325, 0.9127, 0.6943], ["Al", 0.1501, 0.1222, 0.7233], ["O", 0.8683, 0.4349, 0.8623], ["Al", 0.7631, 0.8098, 0.7143], ["O", 0.7988, 0.6482, 0.9641], ["O", 0.8295, 0.6582, 0.6375], ["O", 0.1439, 0.9455, 0.7329], ["O", 0.8549, 0.7377, 0.7346], ["O", 0.8756, 0.3641, 0.8018], ["O", 0.4885, 0.3876, 0.9159], ["O", 0.7544, 0.1347, 0.7611], ["O", 0.753, 0.4493, 0.7472], ["O", 0.0348, 0.837, 0.6797], ["O", 0.9959, 0.9553, 0.7803], ["O", 0.3083, 0.3816, 0.8648], ["La", 0.1345, 0.8324, 0.8333], ["Al", 0.274, 0.2297, 0.8427], ["Al", 0.5664, 0.3302, 0.7428], ["O", 0.3117, 0.4387, 0.6895], ["La", 0.1489, 0.4835, 0.8656], ["O", 0.4937, 0.5146, 0.963], ["Al", 0.8339, 0.1082, 0.722], ["O", 0.8352, 0.1564, 0.9652], ["Al", 0.332, 0.3152, 0.6628], ["O", 0.3272, 0.1574, 0.9632], ["O", 0.9899, 0.5147, 0.6378], ["O", 0.7858, 0.915, 0.8628], ["O", 0.4556, 0.2561, 0.8542], ["O", 0.3424, 0.9489, 0.8599], ["O", 0.3247, 0.6812, 0.6386], ["O", 0.6706, 0.3643, 0.6374], ["Al", 0.3249, 0.5061, 0.9487], ["Al", 0.6591, 0.9493, 0.883], ["O", 0.5831, 0.1137, 0.8165], ["O", 0.9967, 0.0011, 0.6374], ["Al", 0.9797, 0.6588, 0.6601], ["O", 0.8283, 0.9676, 0.6919], ["O", 0.5165, 0.188, 0.7184], ["O", 0.5056, 0.4955, 0.6374], ["O", 0.7557, 0.9045, 0.7466], ["Al", 0.9369, 0.0722, 0.8451], ["O", 0.9994, 0.6989, 0.7888], ["Al", 0.1442, 0.0016, 0.6586], ["O", 0.6393, 0.6551, 0.6941], ["Al", 0.8019, 0.9065, 0.7882], ["O", 0.0475, 0.6663, 0.7331], ["O", 0.6634, 0.1173, 0.8706], ["O", 0.1396, 0.0515, 0.914], ["La", 0.3366, 0.8681, 0.9115], ["O", 0.9618, 0.223, 0.8655], ["O", 0.7515, 0.0191, 0.9156], ["Al", 0.1437, 0.8111, 0.7068], ["O", 0.3369, 0.663, 0.9643], ["O", 0.5181, 0.4964, 0.7973], ["O", 0.2065, 0.1441, 0.6855], ["O", 0.0757, 0.6359, 0.9001], ["O", 0.0129, 0.013, 0.9658], ["Al", 0.4532, 0.0856, 0.7885], ["O", 0.0205, 0.1748, 0.7268], ["Al", 0.4719, 0.2331, 0.9356], ["Al", 0.6641, 0.5177, 0.941], ["O", 0.2155, 0.4937, 0.918], ["O", 0.2503, 0.2708, 0.8064], ["O", 0.4731, 0.9801, 0.6404], ["O", 0.4429, 0.9604, 0.7607], ["O", 0.1414, 0.6732, 0.6796], ["O", 0.7636, 0.7589, 0.8131], ["O", 0.1851, 0.341, 0.9648], ["Al", 0.8313, 0.9873, 0.6541], ["O", 0.5152, 0.377, 0.6817], ["O", 0.5298, 0.2653, 0.7784], ["O", 0.8254, 0.5376, 0.6847], ["O", 0.6703, 0.8456, 0.9656], ["O", 0.1732, 0.8567, 0.9621], ["Al", 0.8588, 0.5812, 0.7225], ["O", 0.9116, 0.7174, 0.86], ["O", 0.1869, 0.3292, 0.6392], ["O", 0.2954, 0.517, 0.7754], ["O", 0.7625, 0.5449, 0.9094], ["O", 0.2559, 0.2119, 0.7547], ["O", 0.6291, 0.3422, 0.9605], ["Al", 0.6653, 0.5183, 0.66], ["Al", 0.1739, 0.1055, 0.7864], ["Al", 0.7702, 0.1761, 0.7991], ["O", 0.1749, 0.8517, 0.6366], ["Al", 0.6132, 0.9502, 0.7562], ["O", 0.4842, 0.8096, 0.8865], ["Al", 0.5046, 0.1117, 0.8546], ["Al", 0.4867, 0.4184, 0.8772], ["La", 0.0871, 0.4151, 0.6783], ["Al", 0.3631, 0.3925, 0.7735], ["Al", 0.3092, 0.8165, 0.6584]]}, "structure_after_r2scan": {"lattice_angstrom": [[9.228, 5.328, 0.0], [-9.228, 5.328, 0.0], [0.0, 0.0, 45.53]], "sites_fractional": [["Si", 0.9976, 0.5015, 0.6018], ["Si", 0.1686, 0.8354, 0.5998], ["Si", 0.9993, 0.9999, 0.6002], ["Si", 0.1706, 0.3321, 0.6031], ["Si", 0.3329, 0.6672, 0.6028], ["Si", 0.3312, 0.1645, 0.6012], ["Si", 0.4997, 0.4995, 0.602], ["Si", 0.6662, 0.8318, 0.6019], ["Si", 0.4959, 0.995, 0.6038], ["Si", 0.6665, 0.338, 0.6017], ["Si", 0.831, 0.6645, 0.6012], ["Si", 0.8337, 0.1635, 0.6033], ["C", 0.1661, 0.6668, 0.5879], ["C", 0.335, 0.0008, 0.5877], ["C", 0.1658, 0.1657, 0.5876], ["C", 0.3332, 0.5006, 0.5889], ["C", 0.4998, 0.8327, 0.5886], ["C", 0.4975, 0.3316, 0.5879], ["C", 0.6659, 0.6656, 0.588], ["C", 0.8333, 0.9998, 0.5876], ["C", 0.6657, 0.166, 0.5908], ["C", 0.8327, 0.5003, 0.587], ["C", 0.9991, 0.8325, 0.5881], ["C", 0.0009, 0.333, 0.5902], ["Si", 0.1666, 0.6665, 0.5466], ["Si", 0.3343, 0.0004, 0.5464], ["Si", 0.1665, 0.1668, 0.5464], ["Si", 0.3333, 0.5003, 0.5471], ["Si", 0.4998, 0.8332, 0.5471], ["Si", 0.4993, 0.3328, 0.5466], ["Si", 0.6662, 0.6662, 0.5466], ["Si", 0.8333, 0.0002, 0.5464], ["Si", 0.6662, 0.1661, 0.5476], ["Si", 0.8331, 0.5, 0.5462], ["Si", 0.9995, 0.8328, 0.5463], ["Si", 0.0002, 0.3331, 0.5474], ["C", 0.1667, 0.5, 0.5329], ["C", 0.3333, 0.8333, 0.5329], ["C", 0.1667, 1.0, 0.5329], ["C", 0.3333, 0.3333, 0.5329], ["C", 0.5, 0.6667, 0.5329], ["C", 0.5, 0.1667, 0.5329], ["C", 0.6667, 0.5, 0.5329], ["C", 0.8333, 0.8333, 0.5329], ["C", 0.6667, 1.0, 0.5329], ["C", 0.8333, 0.3333, 0.5329], ["C", 0.0, 0.6667, 0.5329], ["C", 0.0, 0.1667, 0.5329], ["Si", 0.1667, 0.5, 0.4913], ["Si", 0.3333, 0.8333, 0.4913], ["Si", 0.1667, 1.0, 0.4913], ["Si", 0.3333, 0.3333, 0.4913], ["Si", 0.5, 0.6667, 0.4913], ["Si", 0.5, 0.1667, 0.4913], ["Si", 0.6667, 0.5, 0.4913], ["Si", 0.8333, 0.8333, 0.4913], ["Si", 0.6667, 1.0, 0.4913], ["Si", 0.8333, 0.3333, 0.4913], ["Si", 0.0, 0.6667, 0.4913], ["Si", 0.0, 0.1667, 0.4913], ["C", 0.1667, 0.6667, 0.4774], ["C", 0.3333, 0.0, 0.4774], ["C", 0.1667, 0.1667, 0.4774], ["C", 0.3333, 0.5, 0.4774], ["C", 0.5, 0.8333, 0.4774], ["C", 0.5, 0.3333, 0.4774], ["C", 0.6667, 0.6667, 0.4774], ["C", 0.8333, 0.0, 0.4774], ["C", 0.6667, 0.1667, 0.4774], ["C", 0.8333, 0.5, 0.4774], ["C", 0.0, 0.8333, 0.4774], ["C", 0.0, 0.3333, 0.4774], ["Si", 0.1667, 0.6667, 0.436], ["Si", 0.3333, 0.0, 0.436], ["Si", 0.1667, 0.1667, 0.436], ["Si", 0.3333, 0.5, 0.436], ["Si", 0.5, 0.8333, 0.436], ["Si", 0.5, 0.3333, 0.436], ["Si", 0.6667, 0.6667, 0.436], ["Si", 0.8333, 0.0, 0.436], ["Si", 0.6667, 0.1667, 0.436], ["Si", 0.8333, 0.5, 0.436], ["Si", 0.0, 0.8333, 0.436], ["Si", 0.0, 0.3333, 0.436], ["C", 1.0, 0.5, 0.4223], ["C", 0.1667, 0.8333, 0.4223], ["C", 0.0, 0.0, 0.4223], ["C", 0.1667, 0.3333, 0.4223], ["C", 0.3333, 0.6667, 0.4223], ["C", 0.3333, 0.1667, 0.4223], ["C", 0.5, 0.5, 0.4223], ["C", 0.6667, 0.8333, 0.4223], ["C", 0.5, 1.0, 0.4223], ["C", 0.6667, 0.3333, 0.4223], ["C", 0.8333, 0.6667, 0.4223], ["C", 0.8333, 0.1667, 0.4223], ["Si", 1.0, 0.5, 0.3807], ["Si", 0.1667, 0.8333, 0.3807], ["Si", 0.0, 0.0, 0.3807], ["Si", 0.1667, 0.3333, 0.3807], ["Si", 0.3333, 0.6667, 0.3807], ["Si", 0.3333, 0.1667, 0.3807], ["Si", 0.5, 0.5, 0.3807], ["Si", 0.6667, 0.8333, 0.3807], ["Si", 0.5, 1.0, 0.3807], ["Si", 0.6667, 0.3333, 0.3807], ["Si", 0.8333, 0.6667, 0.3807], ["Si", 0.8333, 0.1667, 0.3807], ["C", 0.1667, 0.6667, 0.3668], ["C", 0.3333, 0.0, 0.3668], ["C", 0.1667, 0.1667, 0.3668], ["C", 0.3333, 0.5, 0.3668], ["C", 0.5, 0.8333, 0.3668], ["C", 0.5, 0.3333, 0.3668], ["C", 0.6667, 0.6667, 0.3668], ["C", 0.8333, 0.0, 0.3668], ["C", 0.6667, 0.1667, 0.3668], ["C", 0.8333, 0.5, 0.3668], ["C", 0.0, 0.8333, 0.3668], ["C", 0.0, 0.3333, 0.3668], ["H", 0.1667, 0.6667, 0.3433], ["H", 0.3333, 0.0, 0.3433], ["H", 0.1667, 0.1667, 0.3433], ["H", 0.3333, 0.5, 0.3433], ["H", 0.5, 0.8333, 0.3433], ["H", 0.5, 0.3333, 0.3433], ["H", 0.6667, 0.6667, 0.3433], ["H", 0.8333, 0.0, 0.3433], ["H", 0.6667, 0.1667, 0.3433], ["H", 0.8333, 0.5, 0.3433], ["H", 0.0, 0.8333, 0.3433], ["H", 0.0, 0.3333, 0.3433], ["Si", 0.0015, 0.5015, 0.9986], ["Si", 0.1666, 0.8342, 0.9987], ["Si", 0.9983, 0.9994, 0.0016], ["Si", 0.1682, 0.3326, 0.0012], ["Si", 0.3347, 0.6697, 0.0002], ["Si", 0.334, 0.1667, 0.0007], ["Si", 0.4997, 0.5045, 0.0001], ["Si", 0.6669, 0.8326, 0.0009], ["Si", 0.5027, 0.998, 0.9993], ["Si", 0.6626, 0.334, 0.9981], ["Si", 0.8271, 0.6633, 0.9989], ["Si", 0.8365, 0.1681, 0.001], ["C", 0.1668, 0.6689, 0.0129], ["C", 0.3353, 0.9999, 0.013], ["C", 0.1678, 0.1661, 0.0144], ["C", 0.3333, 0.5015, 0.0142], ["C", 0.4999, 0.8334, 0.0144], ["C", 0.4989, 0.3354, 0.0131], ["C", 0.6652, 0.6665, 0.0144], ["C", 0.8338, 0.0005, 0.0149], ["C", 0.6668, 0.1692, 0.0126], ["C", 0.832, 0.4977, 0.0123], ["C", 0.9979, 0.8304, 0.0129], ["C", 0.0021, 0.3353, 0.0135], ["Si", 0.1666, 0.6674, 0.0548], ["Si", 0.3337, 0.9995, 0.0549], ["Si", 0.167, 0.1666, 0.0556], ["Si", 0.3337, 0.5006, 0.0554], ["Si", 0.4997, 0.8332, 0.0554], ["Si", 0.4999, 0.3338, 0.0551], ["Si", 0.6662, 0.6666, 0.0554], ["Si", 0.8334, 0.9998, 0.0557], ["Si", 0.6665, 0.1675, 0.0547], ["Si", 0.8328, 0.499, 0.0545], ["Si", 0.9992, 0.832, 0.0548], ["Si", 0.0002, 0.3338, 0.0551], ["C", 0.1667, 0.5, 0.069], ["C", 0.3333, 0.8333, 0.069], ["C", 0.1667, 1.0, 0.069], ["C", 0.3333, 0.3333, 0.069], ["C", 0.5, 0.6667, 0.069], ["C", 0.5, 0.1667, 0.069], ["C", 0.6667, 0.5, 0.069], ["C", 0.8333, 0.8333, 0.069], ["C", 0.6667, 1.0, 0.069], ["C", 0.8333, 0.3333, 0.069], ["C", 0.0, 0.6667, 0.069], ["C", 0.0, 0.1667, 0.069], ["Si", 0.1667, 0.5, 0.1106], ["Si", 0.3333, 0.8333, 0.1106], ["Si", 0.1667, 1.0, 0.1106], ["Si", 0.3333, 0.3333, 0.1106], ["Si", 0.5, 0.6667, 0.1106], ["Si", 0.5, 0.1667, 0.1106], ["Si", 0.6667, 0.5, 0.1106], ["Si", 0.8333, 0.8333, 0.1106], ["Si", 0.6667, 1.0, 0.1106], ["Si", 0.8333, 0.3333, 0.1106], ["Si", 0.0, 0.6667, 0.1106], ["Si", 0.0, 0.1667, 0.1106], ["C", 0.1667, 0.6667, 0.1245], ["C", 0.3333, 0.0, 0.1245], ["C", 0.1667, 0.1667, 0.1245], ["C", 0.3333, 0.5, 0.1245], ["C", 0.5, 0.8333, 0.1245], ["C", 0.5, 0.3333, 0.1245], ["C", 0.6667, 0.6667, 0.1245], ["C", 0.8333, 0.0, 0.1245], ["C", 0.6667, 0.1667, 0.1245], ["C", 0.8333, 0.5, 0.1245], ["C", 0.0, 0.8333, 0.1245], ["C", 0.0, 0.3333, 0.1245], ["Si", 0.1667, 0.6667, 0.1659], ["Si", 0.3333, 0.0, 0.1659], ["Si", 0.1667, 0.1667, 0.1659], ["Si", 0.3333, 0.5, 0.1659], ["Si", 0.5, 0.8333, 0.1659], ["Si", 0.5, 0.3333, 0.1659], ["Si", 0.6667, 0.6667, 0.1659], ["Si", 0.8333, 0.0, 0.1659], ["Si", 0.6667, 0.1667, 0.1659], ["Si", 0.8333, 0.5, 0.1659], ["Si", 0.0, 0.8333, 0.1659], ["Si", 0.0, 0.3333, 0.1659], ["C", 1.0, 0.5, 0.1796], ["C", 0.1667, 0.8333, 0.1796], ["C", 0.0, 0.0, 0.1796], ["C", 0.1667, 0.3333, 0.1796], ["C", 0.3333, 0.6667, 0.1796], ["C", 0.3333, 0.1667, 0.1796], ["C", 0.5, 0.5, 0.1796], ["C", 0.6667, 0.8333, 0.1796], ["C", 0.5, 1.0, 0.1796], ["C", 0.6667, 0.3333, 0.1796], ["C", 0.8333, 0.6667, 0.1796], ["C", 0.8333, 0.1667, 0.1796], ["Si", 1.0, 0.5, 0.2212], ["Si", 0.1667, 0.8333, 0.2212], ["Si", 0.0, 0.0, 0.2212], ["Si", 0.1667, 0.3333, 0.2212], ["Si", 0.3333, 0.6667, 0.2212], ["Si", 0.3333, 0.1667, 0.2212], ["Si", 0.5, 0.5, 0.2212], ["Si", 0.6667, 0.8333, 0.2212], ["Si", 0.5, 1.0, 0.2212], ["Si", 0.6667, 0.3333, 0.2212], ["Si", 0.8333, 0.6667, 0.2212], ["Si", 0.8333, 0.1667, 0.2212], ["C", 0.1667, 0.6667, 0.2351], ["C", 0.3333, 0.0, 0.2351], ["C", 0.1667, 0.1667, 0.2351], ["C", 0.3333, 0.5, 0.2351], ["C", 0.5, 0.8333, 0.2351], ["C", 0.5, 0.3333, 0.2351], ["C", 0.6667, 0.6667, 0.2351], ["C", 0.8333, 0.0, 0.2351], ["C", 0.6667, 0.1667, 0.2351], ["C", 0.8333, 0.5, 0.2351], ["C", 0.0, 0.8333, 0.2351], ["C", 0.0, 0.3333, 0.2351], ["H", 0.1667, 0.6667, 0.2586], ["H", 0.3333, 0.0, 0.2586], ["H", 0.1667, 0.1667, 0.2586], ["H", 0.3333, 0.5, 0.2586], ["H", 0.5, 0.8333, 0.2586], ["H", 0.5, 0.3333, 0.2586], ["H", 0.6667, 0.6667, 0.2586], ["H", 0.8333, 0.0, 0.2586], ["H", 0.6667, 0.1667, 0.2586], ["H", 0.8333, 0.5, 0.2586], ["H", 0.0, 0.8333, 0.2586], ["H", 0.0, 0.3333, 0.2586], ["O", 0.8347, 0.1438, 0.6398], ["La", 0.7327, 0.4771, 0.8033], ["O", 0.614, 0.9787, 0.7161], ["Al", 0.4613, 0.9982, 0.7223], ["O", 0.1036, 0.0548, 0.8438], ["O", 0.8615, 0.0619, 0.8109], ["La", 0.6557, 0.2027, 0.6738], ["Al", 0.683, 0.9989, 0.9506], ["O", 0.8607, 0.2503, 0.6982], ["Al", 0.484, 0.4867, 0.7048], ["La", 0.4697, 0.6433, 0.8148], ["O", 0.9289, 0.3352, 0.9106], ["Al", 0.0526, 0.4976, 0.9276], ["Al", 0.0136, 0.8043, 0.7592], ["O", 0.01, 0.506, 0.9632], ["O", 0.4883, 0.4297, 0.7401], ["O", 0.2078, 0.6154, 0.8256], ["Al", 0.8322, 0.2621, 0.878], ["La", 0.0897, 0.5155, 0.7784], ["Al", 0.7684, 0.7316, 0.8519], ["O", 0.3103, 0.1538, 0.6376], ["O", 0.6069, 0.8528, 0.7902], ["O", 0.6062, 0.5714, 0.8593], ["Al", 0.1587, 0.0001, 0.9483], ["O", 0.4608, 0.0938, 0.913], ["Al", 0.8985, 0.5721, 0.8844], ["O", 0.5222, 0.9955, 0.9632], ["O", 0.2759, 0.0084, 0.799], ["O", 0.6839, 0.8415, 0.6371], ["La", 0.0143, 0.164, 0.9253], ["O", 0.3364, 0.9026, 0.6943], ["Al", 0.1506, 0.1096, 0.7236], ["O", 0.8599, 0.4218, 0.8613], ["Al", 0.7689, 0.7994, 0.714], ["O", 0.7971, 0.6435, 0.9643], ["O", 0.8298, 0.6552, 0.6378], ["O", 0.1474, 0.9337, 0.7333], ["O", 0.861, 0.7266, 0.7342], ["O", 0.8781, 0.3496, 0.8012], ["O", 0.4989, 0.3796, 0.9158], ["O", 0.7587, 0.1197, 0.7607], ["O", 0.757, 0.4385, 0.7472], ["O", 0.0362, 0.8304, 0.6802], ["O", 0.9978, 0.9425, 0.7804], ["O", 0.3139, 0.3691, 0.8651], ["La", 0.14, 0.8192, 0.8334], ["Al", 0.2781, 0.2163, 0.843], ["Al", 0.5712, 0.3196, 0.7426], ["O", 0.3137, 0.4322, 0.6898], ["La", 0.1551, 0.4704, 0.866], ["O", 0.4919, 0.5092, 0.9629], ["Al", 0.8358, 0.1001, 0.7215], ["O", 0.8353, 0.1546, 0.9653], ["Al", 0.3324, 0.3086, 0.6627], ["O", 0.3288, 0.1548, 0.9634], ["O", 0.9899, 0.5116, 0.6375], ["O", 0.7894, 0.9037, 0.8632], ["O", 0.46, 0.2426, 0.8542], ["O", 0.3478, 0.9364, 0.8595], ["O", 0.3252, 0.6777, 0.6384], ["O", 0.6708, 0.3613, 0.6373], ["Al", 0.3254, 0.5032, 0.9493], ["Al", 0.6628, 0.9384, 0.8833], ["O", 0.5862, 0.1012, 0.8157], ["O", 0.9966, 0.997, 0.6375], ["Al", 0.9788, 0.6531, 0.6601], ["O", 0.8303, 0.9579, 0.6918], ["O", 0.5235, 0.1796, 0.7178], ["O", 0.5051, 0.4912, 0.6376], ["O", 0.7509, 0.8816, 0.7468], ["Al", 0.9405, 0.0603, 0.8451], ["O", 0.0029, 0.6862, 0.7886], ["Al", 0.1431, 0.9951, 0.6587], ["O", 0.6436, 0.644, 0.6936], ["Al", 0.8037, 0.8938, 0.7881], ["O", 0.053, 0.653, 0.7325], ["O", 0.6654, 0.1046, 0.8702], ["O", 0.1425, 0.0528, 0.9141], ["La", 0.3418, 0.8557, 0.9129], ["O", 0.9638, 0.2123, 0.8651], ["O", 0.7537, 0.0153, 0.9157], ["Al", 0.1469, 0.802, 0.7067], ["O", 0.3369, 0.6609, 0.9642], ["O", 0.5234, 0.4827, 0.7969], ["O", 0.2071, 0.136, 0.6858], ["O", 0.0795, 0.6268, 0.8988], ["O", 0.0157, 0.0095, 0.9658], ["Al", 0.4556, 0.0724, 0.7878], ["O", 0.0178, 0.1558, 0.7281], ["Al", 0.4754, 0.225, 0.9363], ["Al", 0.6685, 0.5106, 0.9408], ["O", 0.2173, 0.4877, 0.9182], ["O", 0.2569, 0.2584, 0.8066], ["O", 0.4739, 0.9786, 0.6401], ["O", 0.4471, 0.9487, 0.7598], ["O", 0.1428, 0.6681, 0.6789], ["O", 0.7646, 0.7471, 0.8132], ["O", 0.1841, 0.3386, 0.9651], ["Al", 0.8313, 0.9822, 0.6542], ["O", 0.515, 0.368, 0.6814], ["O", 0.5311, 0.2517, 0.7779], ["O", 0.8274, 0.5285, 0.6847], ["O", 0.6701, 0.8439, 0.9656], ["O", 0.1743, 0.8543, 0.9621], ["Al", 0.8639, 0.5694, 0.7226], ["O", 0.9154, 0.7066, 0.8593], ["O", 0.1877, 0.3259, 0.639], ["O", 0.3002, 0.5035, 0.7751], ["O", 0.7733, 0.5407, 0.9101], ["O", 0.2572, 0.1988, 0.7548], ["O", 0.6315, 0.3368, 0.961], ["Al", 0.6648, 0.5146, 0.6603], ["Al", 0.1761, 0.0926, 0.7868], ["Al", 0.7731, 0.1614, 0.7986], ["O", 0.1755, 0.8491, 0.6367], ["Al", 0.6161, 0.9356, 0.7558], ["O", 0.4895, 0.7976, 0.888], ["Al", 0.5086, 0.0981, 0.8534], ["Al", 0.4925, 0.4056, 0.8771], ["La", 0.0929, 0.416, 0.6771], ["Al", 0.3671, 0.3777, 0.7734], ["Al", 0.3119, 0.8142, 0.6578]]}, "definitions": "The barrier for holes is the channel's valence edge less the insulator's, and that for electrons is the insulator's conduction edge less the channel's. By our own rule, the glass's valence edge passes over one filled level for every 20 anions, which in oxides usually puts it 0.2 to 0.7 eV under the highest, and with nitrogen can put it further. Its conduction edge passes over up to as many empty levels that are spread over fewer than ten atoms.", "run_times": ["r²SCAN and HSE06 on the channel's crystal (8 atoms): 8 s on 16 vCPUs (Intel Xeon).", "melt, quench and vibrations of the glass with PET-MAD, 6 runs (115 atoms): 1,783 to 2,730 s each on 4 vCPUs (AMD EPYC).", "r²SCAN relaxation of the glass in the DFT code, 6 runs (115 atoms): 101 to 402 s each on 16 vCPUs (AMD EPYC, Intel Xeon).", "levels of the glass in the DFT code, once with HSE06 and twice with dielectric-dependent PBE0, 6 runs (115 atoms): 206 to 384 s each on 16 vCPUs (AMD EPYC, Intel Xeon).", "melt and quench of the insulator on the channel with PET-MAD, 10 runs (290 atoms): 1,241 to 2,202 s each on 16 vCPUs (AMD EPYC).", "r²SCAN relaxation of the stack in the DFT code, 10 runs (386 atoms): 205 to 325 s each on 16 vCPUs (AMD EPYC, Intel Xeon)."]}